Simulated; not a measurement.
{"formula": "Tl2USb2S6", "space_group": "P-1", "property": "magnetic ground state among collinear orders", "method": {"name": "r²SCAN+rVV10", "program": "dft", "known_error": "On compounds of Ce, Yb and the actinides in our tests, it told rightly whether a magnet has a net moment or is an antiferromagnet in 29 of 41, and gave moments to 30 of 43 that have no magnetic order. Its competing phases and elements may have used any of our builds. Put on one zero, their energies agreed within 0.13 meV per atom in nine of ten, but about one magnetic run in fifty ended in another state."}, "notes": ["The moments are spins alone, and a site's is that within a sphere whose radius is about 0.4 of its atom's shortest bond.", "A label such as S2 counts that element's sites, in the structure's order.", "The values with spin–orbit coupling rest on a further run, with no atom moved and the spins started along c. All the others leave it out. A small change in an actinide's spin doesn't show that the coupling matters little.", "A partly filled 5f shell has several states in r²SCAN, and a calculation can end in one that is up to 0.1 eV per atom above the lowest, with another gap and another ranking of the magnetic orders. An order of the 5f electrons can distort a crystal far more here than it really does: in our tests it strained a cubic one by 3.5%.", "The moments on uranium are the spins alone, without the orbital moment, which opposes the spin and is usually as large or larger. The real moments on uranium, and their order, may be quite different, or they may vanish.", "r²SCAN puts the filled 5f levels of uranium too high and the empty ones too low, so the real gap may be much wider than r²SCAN's.", "With spin–orbit coupling a gap in r²SCAN+rVV10 is usually too narrow, so it needn't be nearer the real one than the gap without."], "caution": "Some of these results are doubtful; see the notes after them.", "values": {"magnetic_order": "antiferromagnetic", "kind_of_order_is_decided_in_this_method": false, "net_moment_μB_per_formula_unit": 0.0, "site_moments_μB": {"U": [1.89, -1.89], "S2": [0.03, -0.03]}, "with_spin_orbit": {"sizes_of_spin_moments_μB": {"U": 1.77}}, "without_it_on_the_same_k_points": {"sizes_of_spin_moments_μB": {"U": 1.89}}}, "structure": {"cell": {"a": 7.087, "b": 7.124, "c": 7.577, "alpha": 77.16, "beta": 69.44, "gamma": 60.75}, "sites": [["Tl", "2i", 0.2169, 0.6464, 0.4976], ["U", "1a", 0, 0, 0], ["Sb", "2i", 0.3271, 0.3338, 0.0214], ["S", "2i", 0.0061, 0.3651, 0.7875], ["S", "2i", 0.2126, 0.0464, 0.2116], ["S", "2i", 0.4119, 0.7327, 0.7937]], "relaxed_in": "r²SCAN+rVV10", "starting_structure": "a calculated one from the Alexandria database"}, "ground_state": {"method": "r²SCAN+rVV10", "program": "dft", "energy_above_hull_meV_per_atom": 44}, "notes_on_the_results": {"notes": ["By their coarse meshes of k-points, the list's energies can be several meV off.", "The runs in the list of orders had another structure, spin state or filling of the orbitals than the ground state, so their energies don't measure the coupling of its spins.", "The crystal's relaxation began in space group C2/m with 11 atoms in the primitive cell, and didn't keep that symmetry.", "The magnetic order is undecided, since the lowest states are too close to rank with confidence. One of them has a net moment of 2.0 μB per formula unit, and the values are for another. Spins are opposed in all of the U–U pairs at 7.09 Å and in none at 7.12 Å. The spins form alternating (100) layers, 5.9 Å apart. With its spins parallel, the net moment is 2.00 μB per formula unit, which counts the spin outside the spheres too.", "This is the lowest state found from 12 collinear starts. The list's distances and energies, per U, are from rougher runs with fewer k-points, on one structure from earlier in the search, far from the final one. With the two compared states relaxed and with the full k-points, this state lies 0.5 meV per U below parallel spins. The gap depends on the order: in r²SCAN+rVV10 and on the same k-points, another state, with a net moment of 2.0 μB per formula unit, has a gap that is 0.11 eV narrower.", "Parallel spins gain 116 meV per U by a distortion that changes the crystal's symmetry, to which an opposed order led, and the comparison allows for that. Much of that gain may come from another filling of the f orbitals, and not from the atoms' moves."]}}